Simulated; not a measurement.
{"material": "monolayer PtSe₂ on As(0001)", "family": "contacts to monolayer semiconductors", "design": {"channel": "PtSe2", "contact": "As", "face": null}, "system": "monolayer PtSe₂ on As(0001)", "channel": "PtSe₂", "contact": "As", "contact_structure": "arsenic type", "contact_face": "(0001)", "method": "One unstrained sheet on a slab of the contact, relaxed in r²SCAN+rVV10 by our DFT code, with 0.1 eV of Gaussian smearing, from a structure that the learned potential PET-MAD had chosen and relaxed. The free sheet's HSE06 band edges, with spin–orbit shifts from r²SCAN in VASP, are placed by the electrostatic potential at the sheet's innermost atoms. The values are the cells' weighted mean.", "check_against_measurements": {"summary": "Against published spectra of 18 monolayers on clean conductors (such as those of Bruix et al.), hole barriers were 0.20 eV off (root mean square, and 0.64 at worst), and the change from one channel to another 0.13 eV off, while three monolayer transistors' electron barriers (Xing et al. and Liu et al.) were 0.16 to 0.63 eV under the calculated ones. The change from one contact to another is much less sure: in those spectra it was 0.23 eV off, no better than predicting no change (0.20), and in devices, mostly of thicker flakes that were calculated as one sheet, it was 0.34 eV off against 0.42, a gain that rests on one laboratory's series, with only 5 of 14 large calculated changes measured at half their size or more. One more measured contact gave no result, as its relaxation didn't settle. A later comparison, with one spectrum each of MoSSe, WSSe, PtTe₂, phosphorene, arsenene and PbI₂ (such as that of Sakano et al.), was worse: their hole barriers were 0.38 eV off (0.73 for phosphorene), and a change of channel 0.41 eV, against 0.73 for predicting none. Beyond those, only the dichalcogenides of Mo and W, PtSe₂, InSe and GaSe were compared. The other properties, the metallic compounds and most of the other contacts weren't.", "properties": {"electron barrier": {"bar": "missed, with an error of 0.23 eV in a change of contact in spectra, against 0.20 for predicting no change, though it met the bar in devices and, over all the spectra, for a change of channel", "least_change_taken_as_resolved": "0.45 eV"}, "hole barrier": {"bar": "missed, with an error of 0.23 eV in a change of contact in spectra, against 0.20 for predicting no change, though it met the bar in devices and, over all the spectra, for a change of channel", "least_change_taken_as_resolved": "0.45 eV"}}, "failed": {"a barrier's change between two contacts, against spectra": "an error in a change of 0.23 eV, against a bar of 0.40 and 0.20 for predicting no change, though it beat that against devices"}}, "limits": "This is an ideal, clean and static contact to an undoped sheet, unlike a metal that is evaporated straight onto one. The free sheet's edges are moved rigidly, which leaves out the contact's screening of the gap and the mixing of their states. Barriers read from transistors can be far lower. Only pure Fe, Co and Ni have spin, and no charge density wave is looked for, though a contact's free top layer can relax into one. The sheet can shift one thin slab's work function by up to about 0.3 eV.", "definitions": "The electron barrier is the sheet's conduction edge less the Fermi level, and the hole barrier the Fermi level less its valence edge. The spacing is between the two facing planes of atoms. The work of separation parts the two without letting either relax.", "free_sheet": {"structure": "1T", "lattice_A": [3.684, 3.684], "ionisation_energy_eV": 5.874, "electron_affinity_eV": 4.133}, "values": {"electron_barrier_eV": 0.361, "hole_barrier_eV": 1.38, "work_function_of_slab_underside_eV": 4.292, "vacuum_level_change_on_adding_sheet_eV": 0.224, "rigid_work_of_separation_J_per_m2": 0.346, "spacing_between_outer_planes_A": 2.824}, "cells": [{"contact_thickness": "6 planes", "contact_strains": [-0.0198, -0.0198], "area_A2": 11.76, "weight": 0.5, "values": {"electron_barrier_eV": 0.351, "hole_barrier_eV": 1.39, "work_function_of_slab_underside_eV": 4.271, "vacuum_level_change_on_adding_sheet_eV": 0.238, "rigid_work_of_separation_J_per_m2": 0.348, "spacing_between_outer_planes_A": 2.722}, "largest_force_eV_per_A": 0.002, "structure_from_learned_potential": {"cell_A": [[3.684, 0.0, 0.0], [-1.842, 3.191, 0.0], [0.0, 0.0, 29.754]], "symbols": ["Pt", "Se", "Se", "As", "As", "As", "As", "As", "As"], "positions_A": [[1.837, 1.044, 21.415], [1.837, 3.171, 22.754], [3.678, 2.108, 20.102], [-0.002, -0.016, 17.188], [1.84, 1.048, 15.853], [0.0, 2.127, 12.861], [-1.842, 3.191, 11.529], [1.842, 1.064, 8.335], [0.0, 2.127, 7.0]]}, "structure_after_dft": {"cell_A": [[3.684, 0.0, 0.0], [-1.842, 3.191, 0.0], [0.0, 0.0, 29.754]], "symbols": ["Pt", "Se", "Se", "As", "As", "As", "As", "As", "As"], "positions_A": [[1.843, 1.062, 20.888], [1.843, 3.189, 22.225], [3.685, 2.126, 19.574], [0.0, -0.001, 16.852], [1.842, 1.063, 15.541], [0.0, 2.127, 13.068], [-1.842, 3.191, 11.763], [1.842, 1.064, 9.23], [0.0, 2.127, 7.908]]}}, {"contact_thickness": "8 planes", "contact_strains": [-0.0198, -0.0198], "area_A2": 11.76, "weight": 0.5, "values": {"electron_barrier_eV": 0.371, "hole_barrier_eV": 1.371, "work_function_of_slab_underside_eV": 4.314, "vacuum_level_change_on_adding_sheet_eV": 0.209, "rigid_work_of_separation_J_per_m2": 0.344, "spacing_between_outer_planes_A": 2.925}, "largest_force_eV_per_A": 0.04, "structure_from_learned_potential": {"cell_A": [[3.684, 0.0, 0.0], [-1.842, 3.191, 0.0], [0.0, 0.0, 34.129]], "symbols": ["Pt", "Se", "Se", "As", "As", "As", "As", "As", "As", "As", "As"], "positions_A": [[1.841, 1.05, 25.791], [1.841, 3.178, 27.129], [3.682, 2.114, 24.479], [0.001, -0.009, 21.574], [1.843, 1.054, 20.24], [0.0, 2.127, 17.237], [-1.842, 3.191, 15.906], [1.842, 1.064, 12.878], [0.0, 2.127, 11.547], [-1.842, 3.191, 8.334], [1.842, 1.064, 7.0]]}, "structure_after_dft": {"cell_A": [[3.684, 0.0, 0.0], [-1.842, 3.191, 0.0], [0.0, 0.0, 34.129]], "symbols": ["Pt", "Se", "Se", "As", "As", "As", "As", "As", "As", "As", "As"], "positions_A": [[1.843, 1.055, 25.585], [1.843, 3.182, 26.919], [3.685, 2.119, 24.265], [-0.0, -0.005, 21.34], [1.842, 1.058, 20.016], [0.0, 2.127, 17.186], [-1.842, 3.191, 15.868], [1.842, 1.064, 12.999], [0.0, 2.127, 11.678], [-1.842, 3.191, 8.802], [1.842, 1.064, 7.469]]}}], "run_times": ["starting structure from the learned potential PET-MAD, 2 runs (9 to 11 atoms): 23 to 24 s each on 16 vCPUs (AMD EPYC).", "r²SCAN+rVV10 relaxation in our DFT code, 2 runs (9 to 11 atoms): 41 to 99 s each on 16 vCPUs (AMD EPYC).", "r²SCAN+rVV10 single point in our DFT code, 2 runs (9 to 11 atoms): 28 to 35 s each on 16 vCPUs (AMD EPYC).", "r²SCAN+rVV10 single points on the whole and its two parts in our DFT code, 2 runs (9 to 11 atoms): 27 to 33 s each on 16 vCPUs (AMD EPYC)."]}